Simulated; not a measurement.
{"title": "Diffusion of Ca through Mo₃Al, by Mo vacancies", "series": ["Ca in intermetallic compounds, on a host atom's site", "Guests in Mo₃Al, on the Mo site"], "method": "Plane-wave PAW DFT in our DFT code, in a neutral periodic cell of the ideal crystal, of fixed size, at 0 K, with no zero-point energy or spin–orbit coupling. The learned potential PET-MAD-S 1.6 proposed starting structures, and gives none of the values. r²SCAN relaxed them with quicker settings: a 2×2×2 k-mesh, a smearing of 0.2 eV, coarser grids, larger cores for a host's late metals, and plane waves that fade out around 390 eV. r²SCAN's energies are single points at those structures, on a 5×5×5 mesh (interpolated from a coarser one) with that cutoff at 450 eV and a search for lower electronic and magnetic states, and are extrapolated from a smearing of 0.1 eV to none. PBEsol, RPBE and optB86b-vdW gave single points on the coarse mesh, with spin only where r²SCAN has moments and with those structures stretched to each one's own lattice, and take r²SCAN's correction for the mesh.", "search": "The potential found 15 forms and tried 88 paths between them. r²SCAN then made 26 relaxations, screened the saddles that could matter by single points, and made 18 climbing-image elastic bands, from bent starts. No saddle's vibrations were calculated. The search allows one vacancy, within 4.7 Å of the guest, and at most one host atom on a wrong site, so it leaves out clusters of vacancies. This is diffusion through the perfect lattice, while in a real film grain boundaries are often much faster.", "definitions": "The migration barrier is the highest saddle of the lowest path found on which the guest can travel without end, over the defect's lowest form. The pair has to travel as a whole, so the vacancy must also get round the guest, or leave it and come back. A binding energy is positive where the two attract. The activation energies are the highest saddle over the lone guest on its site, with and without the cost of making the vacancy, and hold at low temperature while few guests are paired. But where a vacancy costs less than the binding energy, most guests on these sites are paired in equilibrium, so the one with equilibrium vacancies counts from the pair, and equals the migration barrier. Clusters aren't allowed for. A guest that prefers another sort of site has to pay that difference too. A removed host atom goes to a reservoir at either of two limits. Each is where the host meets that pure element (body-centred cubic Mo; face-centred cubic Al) or, if that comes first, where the other element's vacancies cost nothing. Each method has its own limits, which are named as in r²SCAN. These are outer bounds, which ignore antisites, the host's other compounds and any that the guest would form. A relaxation volume is by how much the defect would swell a free crystal, and directions are on the conventional cell's three axes.", "known_errors": "Against measurements, the main method's activation energies with equilibrium vacancies, taken at a pure element's chemical potential or midway between the two and not at these records' narrower limits, were 51% off on average (2.25 eV, and at worst 101% too high, for Mo in MoSi₂) for 10 cases in TiC, ZrC, NbC, NiAl, MoSi₂, TiSi₂, CoSi₂ and TiN, and 9 were too high. That misses our mark for the values. The other functionals erred alike. The cell's size and the search's limits explain a part. The rest, which wasn't tested, is probably that real samples are off stoichiometry, and diffuse by clusters of defects or along boundaries. So diffusion in a real film may be many decades faster. The barrier wasn't checked apart from the other terms. In tests, a final mesh 1.6 times as dense moved 9 barriers by 0.01 eV on average (0.4% of their size, and 0.03 eV at most), and 21 vacancies' formation energies by 0.03 eV on average (1.4% of their size, and 0.13 eV at most). Cells of twice the size moved 14 barriers by 0.09 eV on average (3.0% of their size, and 0.39 eV at most), and 12 vacancies' formation energies by 0.07 eV on average (2.3% of their size, and 0.29 eV at most). VASP in our DFT code's place moved 7 barriers by 0.01 eV on average (0.3% of their size, and 0.02 eV at most), and 4 vacancies' formation energies by 0.01 eV on average (0.3% of their size, and 0.02 eV at most). The search can miss a lower path or form. Of 53 routes that a test searched again, twice as hard and with other potentials, 4 ended with a saddle or a resting form over 0.1 eV lower, and 2 with one that much higher, by up to 23% of the barrier. Binding energies are less sure in proportion. The denser mesh moved 7 of them by 0.03 eV on average (9% of their size, and 0.06 eV at most), and the larger cells moved 10 by 0.04 eV (10%, and 0.14 eV at most).", "doubts": ["Some of these results are doubtful; see the notes after them."], "host": {"name": "Mo₃Al", "structure": "Cr₃Si type (A15)", "space_group": "Pm-3n (223)", "r²SCAN lattice constants, Å": [4.947, 4.947, 4.947], "r²SCAN bulk modulus, GPa": 235, "supercell": "128 sites, at least 13.99 Å from their images", "formation energy, eV per atom": {"r²SCAN": -0.26, "PBEsol": -0.24, "RPBE": -0.23, "optB86b-vdW": -0.23}, "r²SCAN mean Bader charges, e": {"Mo": -0.39, "Al": 1.18}, "r²SCAN chemical potentials, in eV from the pure elements'": {"Mo-rich": {"Mo": 0.0, "Al": -1.03}, "Al-rich": {"Mo": -0.34, "Al": 0.0}}}, "values": {"migration barrier, eV": {"r²SCAN": 4.55, "PBEsol": 4.44, "RPBE": 4.28, "optB86b-vdW": 4.28}, "vacancy's formation energy, eV": {"against pure Mo": {"r²SCAN": 3.36, "PBEsol": 3.35, "RPBE": 3.05, "optB86b-vdW": 3.2}, "Mo-rich": {"r²SCAN": 3.36, "PBEsol": 3.35, "RPBE": 3.05, "optB86b-vdW": 3.2}, "Al-rich": {"r²SCAN": 3.02, "PBEsol": 3.03, "RPBE": 2.74, "optB86b-vdW": 2.9}}, "activation energy with equilibrium vacancies, eV": {"Mo-rich": {"r²SCAN": 6.07, "PBEsol": 6.07, "RPBE": 5.54, "optB86b-vdW": 5.8}, "Al-rich": {"r²SCAN": 5.72, "PBEsol": 5.75, "RPBE": 5.23, "optB86b-vdW": 5.5}}, "binding energy of the lowest pair, eV": {"r²SCAN": 1.84, "PBEsol": 1.71, "RPBE": 1.8, "optB86b-vdW": 1.69}, "activation energy at a fixed concentration of vacancies, eV": {"r²SCAN": 2.71, "PBEsol": 2.73, "RPBE": 2.49, "optB86b-vdW": 2.6}, "r²SCAN binding energy of a pair 4.63 Å apart, partly with the quicker settings, eV": -0.06, "the path's highest hop that moves the guest": {"in which": "the guest moves 2.67 Å", "its top over the lowest pair, eV": {"r²SCAN": 2.56, "PBEsol": 2.5, "RPBE": 2.5, "optB86b-vdW": 2.47}}, "directions": "That barrier is for travel along [0 1 0] or any equivalent. A vacancy that goes further than 4.7 Å from the guest wasn't tried, and might open more directions at that barrier.", "migration barrier in all three dimensions (an upper bound), eV": {"r²SCAN": 4.79, "PBEsol": 4.71, "RPBE": 4.58, "optB86b-vdW": 4.59}, "agreement": "r²SCAN, PBEsol, RPBE and optB86b-vdW put the migration barrier from 4.28 to 4.55 eV, a spread of 6% of r²SCAN's value."}, "rates": {"about": "Each is log₁₀ of a rate in s⁻¹, as ν exp(−E/kT) with that functional's energy. ν is 4.5 THz, the frequency in a sine-shaped well of the limiting hop's r²SCAN height, length and mass. That leaves out the entropy and the number of equivalent hops, which can add two or more decades, and an error of 0.1 eV is 0.75 decades at 400 °C.", "one pair's passages over the highest saddle": {"100 °C": {"r²SCAN": -48.8, "PBEsol": -47.3, "RPBE": -45.2, "optB86b-vdW": -45.2}, "400 °C": {"r²SCAN": -21.4, "PBEsol": -20.6, "RPBE": -19.4, "optB86b-vdW": -19.4}, "800 °C": {"r²SCAN": -8.7, "PBEsol": -8.2, "RPBE": -7.5, "optB86b-vdW": -7.5}}}, "the lowest form, in r²SCAN": {"form": "The guest lies off the sites, 0.75 Å from the nearest. Empty sites: Mo (0.8 Å from the guest), Mo (1.7 Å from the guest).", "guest's nearest atoms' distances, Å": {"Al": [2.73, 2.73, 3.14, 3.14], "Mo": [2.97, 2.97, 2.97, 2.97, 3.16, 3.41, 3.42, 3.42, 3.42]}, "guest's Bader charge, e": 1.21, "guest's Bader volume, Å³": 12.3, "guest's moment, μB": 0.0, "relaxation volume, Å³": 5.1, "atoms around the guest (x y z from it, Å)": "Al 0.51 0.00 -2.68; Al 0.51 0.00 2.68; Mo 0.49 -2.66 1.24; Mo 0.49 -2.66 -1.25; Mo 0.49 2.66 -1.24; Mo 0.49 2.66 1.25; Al -1.96 2.45 0.00; Al -1.96 -2.45 0.00; Mo -3.16 0.00 0.00; Mo -1.98 -1.24 2.50; Mo -1.98 1.24 -2.49; Mo -1.98 1.24 2.50; Mo -1.98 -1.24 -2.50"}, "the highest saddle, in r²SCAN": {"on a hop in which": "an atom of Mo moves 3.31 Å", "that atom's nearest atoms' distances, Å": {"Mo": [2.4, 2.59, 2.9], "Al": [2.41, 2.56], "Ca": [2.57]}, "guest's nearest atoms' distances, Å": {"Mo": [2.57, 2.65, 3.01, 3.04, 3.1, 3.14, 3.15, 3.15, 3.17], "Al": [2.79, 2.83, 2.89, 2.93]}, "guest's Bader charge, e": 1.05, "guest's Bader volume, Å³": 11.3, "guest's moment, μB": 0.0, "relaxation volume, Å³": 8.5, "atoms around the guest (x y z from it, Å)": "Mo 0.78 -1.25 2.11; Mo 0.02 -0.09 -2.65; Al -2.56 -0.07 1.12; Al 0.01 2.44 -1.42; Al 2.70 0.06 1.04; Al 0.02 -2.59 -1.36; Mo 1.24 2.52 1.09; Mo -1.24 2.55 1.08; Mo -2.51 1.17 -1.40; Mo -2.48 -1.32 -1.39; Mo 2.53 1.19 -1.44; Mo -1.19 -2.67 1.18; Mo 2.53 -1.30 -1.41"}, "path": {"about": "Energies here are r²SCAN's with the quicker settings, over form A, which is the lowest with the final ones. These hops can be repeated without end, and each round advances the guest by 2.47 Å along [0 1 0] on average.", "forms": {"A": {"energy, eV": 0.0, "form": "The guest lies off the sites, 0.75 Å from the nearest. Empty sites: Mo (0.8 Å from the guest), Mo (1.7 Å from the guest)."}, "B": {"energy, eV": 1.59, "form": "The guest is on a site of Mo, 0.18 Å from its centre. Empty site: Mo (2.8 Å from the guest)."}}, "hops": [{"from": "A", "to": "B", "in which": "an atom of Mo moves 3.31 Å", "top, eV": 4.51}, {"from": "B", "to": "B", "in which": "the guest moves 2.67 Å", "top, eV": 2.54}, {"from": "B", "to": "A", "in which": "an atom of Mo moves 3.31 Å", "top, eV": 4.51}]}, "notes_on_the_results": {"doubts": ["A host atom's hop limits the path, and atoms can take wrong sites well under its top. Cycles with two host atoms on wrong sites weren't tried, so the barrier is an upper bound."]}, "run_times": ["r²SCAN relaxation of the perfect supercell, in our DFT code (128 atoms): 73 s on 16 vCPUs (AMD EPYC).", "r²SCAN single points at the full cutoff, on the fine mesh with a search for lower electronic states, and on the coarse mesh, in our DFT code, 7 runs (127 to 128 atoms): 38 to 62 s each on one H100.", "single points in PBEsol, RPBE, optB86b-vdW, in our DFT code, 4 runs (127 to 128 atoms): 11 to 35 s each on one H100.", "relaxations of a reference crystal or molecule in each functional, in our DFT code, 8 runs (1 to 8 atoms): 5 to 21 s each on 8 vCPUs (AMD EPYC, Intel Xeon 6975P-C).", "a search for forms and paths with the learned potential PET-MAD-S 1.6, which only proposes structures (127 atoms): 2,173 s on 8 vCPUs (AMD EPYC).", "a stretch of the search for the lowest path, which is many r²SCAN relaxations and elastic bands, in our DFT code (127 atoms): 665 s on one H100.", "a search for single sites' forms with the learned potential PET-MAD-S 1.6, which only proposes structures, 2 runs (127 to 128 atoms): 86 to 300 s each on 4 vCPUs (AMD EPYC).", "r²SCAN relaxations of one site, in our DFT code, 2 runs (127 to 128 atoms): 164 to 239 s each on 8 vCPUs (AMD EPYC, AMD EPYC 9755)."]}